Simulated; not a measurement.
{"formula": "NaFeAlH6", "space_group": "P312", "property": "spin–orbit splittings at the band edges", "method": {"name": "r²SCAN with spin–orbit coupling", "program": "dft", "known_error": "In our tests on 11 semiconductors with no atom heavier than tellurium, r²SCAN's split-off energies were typically 5% under the measured ones (in Carrier and Wei, arXiv:cond-mat/0403409), while its gaps are usually too narrow, and its spin splittings have had only one test against measurement (Sakano et al., arXiv:1205.3005)."}, "notes": ["The bands, and so the gap, were made self-consistent with spin–orbit coupling, with no atom moved.", "Coordinates of k are in the reciprocal axes of the conventional cell.", "The remaining notes are on the crystal's structure and ground state.", "The gap in r²SCAN is typically 20 to 30% too narrow, by our tests."], "values": {"r²SCAN_gap_without_the_coupling_eV": 1.71, "r²SCAN_gap_with_the_coupling_eV": 1.66, "valence_top_at": "near k = (0.67, −0.33, 0.38)", "conduction_bottom_at": "near k = (0.33, 0.33, 0.44)", "valence_spin_splitting_meV": 77, "conduction_spin_splitting_meV": 28}, "structure": {"cell": {"a": 4.269, "c": 5.063}, "sites": [["Na", "1a", 0, 0, 0], ["Fe", "1d", "1/3", "2/3", 0.5], ["Al", "1f", "2/3", "1/3", 0.5], ["H", "6l", 0.0395, 0.3831, 0.3057]], "relaxed_in": "r²SCAN", "starting_structure": "a calculated one from the Alexandria database"}, "ground_state": {"method": "r²SCAN", "program": "dft", "energy_above_hull_meV_per_atom": 0, "magnetic_order": "none"}, "notes_on_the_results": {"notes": ["Without the coupling, neither edge is a threefold level that lies clear of the other bands, so no split-off energy is given.", "Spins at the valence edge: the band's two branches lie 77 meV apart, with their spins along [0 0 1]. The edge is a valley away from the k-points at which time reversal makes them meet, so it has no linear coefficient. Of such points the band comes nearest to the edge at M, 177 meV lower, near which its branches part by 2αk, with α of 0.21 eV Å roughly along [0 1 0] and next to nothing across it.", "Spins at the conduction edge: the band's two branches lie 28 meV apart, with their spins along [0 0 1]. The edge is a valley away from the k-points at which time reversal makes them meet, so it has no linear coefficient."]}, "run_times": {"this_property": ["r²SCAN+SOC single point with band energies (9 atoms, 150 k-points, with a search for the band edges over many further k-points): 7 s on 16 vCPUs (Intel Xeon)."]}}